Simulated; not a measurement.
{"formula": "RbLaCdSe3", "space_group": "Cmcm", "property": "spin–orbit splittings at the band edges", "method": {"name": "r²SCAN with spin–orbit coupling", "program": "dft", "known_error": "In our tests on 11 semiconductors with no atom heavier than tellurium, r²SCAN's split-off energies were typically 5% under the measured ones (in Carrier and Wei, arXiv:cond-mat/0403409), while its gaps are usually too narrow, and its spin splittings have had only one test against measurement (Sakano et al., arXiv:1205.3005)."}, "notes": ["The bands, and so the gap, were made self-consistent with spin–orbit coupling, with no atom moved.", "The crystal has an inversion, which with time reversal keeps every level twofold, so no band's spins are split.", "The remaining notes are on the crystal's structure and ground state.", "The gap in r²SCAN+rVV10 is typically 20 to 30% too narrow, by our tests."], "values": {"r²SCAN_gap_without_the_coupling_eV": 2.53, "r²SCAN_gap_with_the_coupling_eV": 2.41, "valence_top_at": "Γ", "conduction_bottom_at": "Γ", "valence_spin_splitting_meV": 0, "valence_spin_splitting_coefficient_α_eV_Å": 0, "conduction_spin_splitting_meV": 0, "conduction_spin_splitting_coefficient_α_eV_Å": 0}, "structure": {"cell": {"a": 4.414, "b": 14.943, "c": 11.518}, "sites": [["Rb", "4c", 0, 0.2546, 0.25], ["La", "4a", 0, 0, 0], ["Cd", "4c", 0, 0.5381, 0.25], ["Se", "4c", 0, 0.9323, 0.25], ["Se", "8f", 0, 0.3694, 0.5583]], "relaxed_in": "r²SCAN+rVV10", "starting_structure": "a calculated one from the Alexandria database"}, "ground_state": {"method": "r²SCAN+rVV10", "program": "dft", "energy_above_hull_meV_per_atom": 11, "magnetic_order": "none"}, "notes_on_the_results": {"notes": ["Without the coupling, neither edge is a threefold level that lies clear of the other bands, so no split-off energy is given."]}, "run_times": {"this_property": ["r²SCAN single point, 2 runs (12 atoms): 7 s (24 k-points) and 12 s (120 k-points) on 4 vCPUs.", "r²SCAN single point with band energies (12 atoms, 24 k-points, bands at 56 k-points): 22 s on 16 vCPUs (Intel Xeon).", "r²SCAN single point with band energies (12 atoms, 24 k-points, bands at 4 k-points): 9 s on 4 vCPUs (AMD EPYC).", "r²SCAN+SOC single point with band energies (12 atoms, 24 k-points, with a search for the band edges over many further k-points): 29 s on 16 vCPUs (Intel Xeon).", "Together these used 15 vCPU-minutes."]}}